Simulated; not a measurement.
{"formula": "Tb3Cu4Si4", "space_group": "Immm", "property": "orbital make-up of the electronic states", "method": {"name": "r²SCAN, with Löwdin's projections of the states", "program": "our DFT code", "known_error": "In our tests on 61 crystals, our DFT code and VASP agreed within 0.05 eV on a centre and 1 point on a share nine times in ten, but another choice of orbitals often changes a share by 10 to 60% of itself, and typically moves a centre by 0.1 eV, or by 0.3 for an early metal's d and 0.7 for a metal's p."}, "notes": ["Our DFT code projects the states on free atoms' orbitals, made orthogonal by Löwdin's method, and our own script averages over energy, so counts and shares are approximate.", "A shell's centre is the mean energy of the middle 80% of its filled states, over all its element's atoms, and its marks are the means around their 10% and 90% points. Its count includes its share of the bonds, so a formally empty shell has one too.", "Energies are from the Fermi level, and states are counted down to −12 eV, or −17 for Tb 5d and Si 3p. A shell may have gaps between its marks, so its centre is a mean and needn't be a level. Weight in a distant band can pull a mark far out, and the centre too.", "Densities of states are of both spins, and are converged to about 5%, except beside narrow peaks and in dips. Those at the Fermi level are averaged over about 0.1 eV, so beside a steep edge they take in its tail.", "The rest of the states lies in shells that aren't named, such as most elements' outer s, or in no orbital, as between the atoms. Most metals' empty p shells aren't projected on, so their neighbours' counts and shares take in part of that weight.", "The d shell of Tb is wide enough to take in part of the neighbours' states, so its weight in the filled states and at the Fermi level can be too high.", "The remaining notes are on the crystal's structure and ground state.", "A real form can lie above another if it is made at high pressure or temperature. DFT can also misrank two forms, as r²SCAN puts rutile above anatase, and hcp Co above bcc.", "Tb is calculated as trivalent, with its 4f electrons held in the core, so their moment and levels are left out. Its PAW file is pslibrary's, regenerated with an added f projector that was set by agreement with VASP."], "caution": "The crystal's structure or ground state is in some doubt; see the notes after the results.", "structure": {"cell": {"a": 4.137, "b": 6.521, "c": 13.692}, "sites": [["Tb", "2a", 0, 0, 0], ["Tb", "4j", 0.5, 0, 0.3692], ["Cu", "8l", 0, 0.3105, 0.3317], ["Si", "4h", 0, 0.1841, 0.5], ["Si", "4i", 0, 0, 0.2158]], "relaxed_in": "r²SCAN", "starting_structure": "a measured one from the Crystallography Open Database"}, "values": {"filled_shells": {"Tb 5d": {"electrons_per_atom": 2.4, "centre_eV": -2.75, "lower_mark_eV": -7.5, "upper_mark_eV": -0.5}, "Cu 3d": {"electrons_per_atom": 9.7, "centre_eV": -3.4, "lower_mark_eV": -4.3, "upper_mark_eV": -2.2}, "Si 3p": {"electrons_per_atom": 3.2, "centre_eV": -2.88, "lower_mark_eV": -5.6, "upper_mark_eV": -0.8}}, "states_at_the_fermi_level_per_eV_per_atom": 0.2, "mean_states_per_eV_per_atom_in_ranges_from_the_fermi_level": {"−1.5 to 0 eV": 0.54, "−0.3 to 0 eV": 0.26, "0 to 0.3 eV": 0.16, "0 to 1.5 eV": 0.25}, "shares_at_the_fermi_level_percent": {"Tb 5d": 44, "Si 3p": 31, "Cu 3d": 15, "the rest": 9}, "states_at_the_fermi_level_per_eV_per_atom_of_its_element": {"Tb 5d": 0.32, "Cu 3d": 0.085, "Si 3p": 0.17}}, "ground_state": {"method": "r²SCAN", "program": "our DFT code", "energy_above_hull_meV_per_atom": 13, "magnetic_order_without_4f_moments": "none"}, "notes_on_the_results": {"notes": ["Within 1.5 eV of the Fermi level the density of states, per eV and atom and averaged over about 0.1 eV, is highest (0.78) at −1.45 eV. Within 1.5 eV of the Fermi level it is lowest (0.14) at +0.25 eV.", "The remaining notes are on the crystal's structure and ground state.", "Another structure of this formula, one from Alexandria in space group Immm too but with its atoms arranged differently, lies 13 meV per atom below the crystal."]}, "run_times": {"this_property": ["Our DFT code, r²SCAN single point with density of states (11 atoms, 9×9×9 k-mesh, 17×17×17 k-mesh for the density of states): 41 s on 16 vCPUs (AMD EPYC)."]}}